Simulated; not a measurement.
{"formula": "Y7BCl12", "space_group": "R-3", "property": "plasma frequency and Fermi velocity", "method": {"name": "r²SCAN+rVV10", "program": "The DFT code and BoltzTraP2 26.3.1", "known_error": "In our tests on 28 metals, its plasma frequencies missed the measured ones by 13% in the median and were mostly too high, most of all in the magnets Fe and FeSn, at 1.7 and 2.6 times the measured."}, "notes": ["BoltzTraP2 interpolated the bands from 1618 irreducible k-points. The sums over the Fermi surface are at 300 K, without spin–orbit coupling. The plasma frequency is Drude's, unscreened. All electrons are taken to have one mean free path λ, which isn't calculated. Correlations that make electrons heavier are left out.", "These are the figures of the magnetic order that is given, and can change much with that order.", "The remaining notes are on the crystal's structure and ground state.", "Without a U, r²SCAN+rVV10 can turn an insulating oxide or halide with moments into a metal.", "r²SCAN+rVV10 can give a metal moments that are too large, or that the real one lacks, and can choose the wrong order."], "caution": "Some of these results are doubtful; see the notes after them.", "values": {"plasma_frequency_eV": 0.97, "rms_fermi_velocity_1e5_m_per_s": 1.9, "resistivity_times_mean_free_path_1e-16_ohm_m2": 114, "lowest_plasma_frequency_eV": 0.66, "highest_plasma_frequency_eV": 1.4, "resistivity_times_mean_free_path_along_best_axis_1e-16_ohm_m2": 61.4, "resistivity_times_mean_free_path_along_worst_axis_1e-16_ohm_m2": 199, "spin_polarisation_of_current_percent": 16}, "structure": {"cell": {"a": 13.719, "c": 9.275}, "sites": [["Y", "3a", 0, 0, 0], ["Y", "18f", 0.0442, 0.1657, 0.3433], ["B", "3b", 0, 0, 0.5], ["Cl", "18f", 0.0228, 0.5867, 0.1634], ["Cl", "18f", 0.0498, 0.1846, 0.8425]], "relaxed_in": "r²SCAN+rVV10", "starting_structure": "a calculated one from the Alexandria database"}, "ground_state": {"method": "r²SCAN+rVV10", "program": "dft", "energy_above_hull_meV_per_atom": 6, "magnetic_order": "ferromagnetic", "kind_of_order_is_decided_in_this_method": false}, "notes_on_the_results": {"notes": ["The plasma frequency is 0.66 eV in the ab plane and 1.40 along c, with a root mean square of 0.97.", "The resistivity times λ is 199 × 10⁻¹⁶ Ω m² in the ab plane and 61.4 along c, with a harmonic mean of 114.", "The mean plasma frequency is 0.74 eV for the majority spin and 0.63 eV for the minority spin, which add in squares. In these sums the two spins have 0.12 and 0.13 states per eV and atom, with root-mean-square velocities of 2.10 and 1.70 × 10⁵ m/s. With one relaxation time, the current's spin polarisation is 16%, in favour of the majority spin.", "In this method it has few carriers, whose number rests on a slight overlap of the bands, so these figures are only rough.", "The remaining notes are on the crystal's structure and ground state.", "The magnetic order is undecided, since the lowest states are too close to rank with confidence."]}, "run_times": {"this_property": ["r²SCAN+rVV10 single point with band energies, 9 runs (20 atoms, 6×6×6 k-mesh, spin-polarised): from 52 s (bands at 30 k-points) to 6.4 min (bands at 1,618 k-points) on 16 vCPUs (Intel Xeon), summing to 21 min.", "BoltzTraP2, band interpolation and Boltzmann transport, 5 runs (20 atoms, 8 bands): from 2 s (30 irreducible k-points) to 11 s (1,618 irreducible k-points) on 4 vCPUs (AMD EPYC), summing to 20 s.", "Together these used 5.5 vCPU-hours."]}}